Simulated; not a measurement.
{"formula": "NiPd2Pt3", "space_group": "C2/c", "property": "Bader charges", "method": {"name": "r²SCAN, with Bader's analysis of the density", "program": "our DFT code", "known_error": "In our tests on over 100 crystals, our DFT code's and VASP's mean charges of an element differed by 0.01 e in the median, and by about 0.3 e at most, in perchlorates, where our DFT code's match a calculation with all the electrons."}, "notes": ["Sites are numbered by element in the order of the structure's list, and are given only where an element's atoms differ by 0.05 e or more.", "A Bader charge is not an oxidation state: in a salt it's usually smaller, and in an alloy it also counts how the atoms share the space.", "Our own script averages the atoms' charges, and gives any maximum of the density on a bond between two like atoms of a non-metal or metalloid to those atoms.", "Electrons between the atoms, as in an electride, count as an atom's unless the density has a maximum there.", "The values leave out spin–orbit coupling.", "The remaining notes are on the crystal's structure and ground state.", "r²SCAN can give a metal moments that are too large, or that the real one lacks, and can choose the wrong order."], "values": {"mean_charges_e": {"Ni": 0.51, "Pd": 0.03, "Pt": -0.19}, "charges_of_unlike_sites_e": {"Pt1": -0.23, "Pt2": -0.17}, "mean_basin_volumes_Å3": {"Ni": 10.6, "Pd": 14.2, "Pt": 16.2}}, "structure": {"cell": {"a": 13.344, "b": 5.496, "c": 4.777, "beta": 90.03}, "sites": [["Ni", "4e", 0, 0.1289, 0.25], ["Pd", "8f", 0.1628, 0.1211, 0.5786], ["Pt", "4e", 0, 0.6346, 0.25], ["Pt", "8f", 0.164, 0.373, 0.081]], "relaxed_in": "r²SCAN", "starting_structure": "a calculated one from the Alexandria database"}, "ground_state": {"method": "r²SCAN", "program": "our DFT code", "energy_above_hull_meV_per_atom": 44, "magnetic_order": "ferromagnetic"}, "run_times": {"this_property": ["Our DFT code, r²SCAN single point with Bader charges (12 atoms, 540 k-points, spin-polarised): 2.0 min on 16 vCPUs (AMD EPYC)."]}}